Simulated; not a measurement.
{"formula": "CaZr(SO4)3", "space_group": "R3c", "property": "point defect", "of": {"defect": "O vacancy", "site": ["O", "18b", 0.0283, 0.2073, 0.5582]}, "method": {"name": "r²SCAN supercell at one k-point, searched from several starting structures in PBEsol, corrected for its size, and set against HSE06's band edges", "program": "VASP 6.6.1, with our DFT code for the band edges and the permittivity, and pydefect 0.10.1 for the correction", "known_error": "Seven anion vacancies' levels were 0.6 eV from measured ones on average; formation energies were 0.5 eV off for Schottky and Frenkel pairs, nearly all in halides, and a like calculation of neutral oxygen vacancies was 0.8 eV off."}, "notes": ["The remaining notes are on the crystal's structure and ground state.", "The gap in r²SCAN is typically 20 to 30% too narrow, by our tests."], "caution": "Some of these results are doubtful; see the notes after them.", "structure": {"cell": {"a": 8.993, "c": 23.618}, "sites": [["Ca", "6a", 0, 0, -0.0044], ["Zr", "6a", 0, 0, 0.2075], ["S", "18b", 0.0682, 0.3731, 0.2728], ["O", "18b", 0.0283, 0.2073, 0.5582], ["O", "18b", 0.0747, 0.2132, 0.2585], ["O", "18b", 0.0958, 0.4373, 0.6237], ["O", "18b", 0.1906, 0.4527, 0.3218]], "relaxed_in": "r²SCAN", "starting_structure": "a calculated one from the Materials Project"}, "values": {"host_band_gap_eV": 5.9, "stable_charges": [2, 1, 0], "further_charges_may_be_stable": true, "transition_levels": [{"charges": "+2/+1", "above_valence_band_eV": 1.66, "below_conduction_band_eV": 4.25}, {"charges": "+1/0", "above_valence_band_eV": 1.69, "below_conduction_band_eV": 4.21}], "formation_energy_with_fermi_level_at_valence_band_top_eV": {"+2": -2.74, "+1": -1.09, "0": 0.6}, "formation_energy_with_fermi_level_in_mid_gap_eV": 0.6, "growth_for_these_energies": {"favours_the_defect": "most", "chemical_potentials_from_elements_at_0_K_eV": {"O": -1.88}, "in_equilibrium_with": ["elemental S", "solid Zr(SO₄)₂ from the Materials Project", "solid ZrO₂ from the Materials Project"]}, "opposite_growth": {"chemical_potentials_from_elements_at_0_K_eV": {"O": -1.1}, "in_equilibrium_with": ["O₂ gas at 1000 K and 1 bar"], "adds_to_formation_energy_eV": 0.78}, "unpaired_electrons": {"+2": 0, "+1": 1, "0": 0}, "capture_of_a_carrier": {"charge_before": 1, "captures": "electron", "zero_phonon_line_eV": 4.21, "relaxation_energy_eV": 2.25, "mean_phonon_energy_meV": 81, "huang_rhys_factor": null, "classical_barrier_to_nonradiative_capture_eV": null, "emission_peak_if_radiative_eV": 1.96, "emission_width_at_300_K_eV": 1.05}}, "ground_state": {"method": "r²SCAN", "program": "our DFT code", "energy_above_hull_meV_per_atom": 2, "magnetic_order": "none"}, "notes_on_the_results": {"notes": ["Charges from +2 to 0 were calculated, in a supercell of 102 atoms whose images lie 9.4 Å apart. There, at one mean-value k-point, away from Γ, VASP relaxed about 14 defect structures with PBEsol, and then, with r²SCAN, the best at each charge that the defect held. A relaxation stops, often at its first step in the second functional, once it is predicted to gain under 4 meV more in the first or 8 meV in the second, and that gain is counted. One that runs out of steps may have up to 50 meV left. The size correction (after Kumagai and Oba) uses a static permittivity of 7.2 to 7.4 by axis. Of the four sites that O has, only three were calculated.", "Aligned by the mean electrostatic potential, HSE06's valence-band top lies 0.84 eV below r²SCAN's, and its conduction-band bottom 0.36 eV above r²SCAN's, whose gap is 4.70 eV with the supercell's settings. Unless it is said below, a deep level stays put while those edges move, so its depth changes by that edge's shift.", "At a charge of +2, one O atom nearby moves 2.3 Å, into the empty site (so that the vacancy is then on that atom's site), and then has 1 S at 1.43 Å. At a charge of +1, with one unpaired electron and 97% of the atoms' spin on one S and three O, its nearest S (at first 1.44 Å away) moves about 0.85 Å outwards. At a charge of 0, its nearest S (at first 1.44 Å away) moves about 0.35 Å inwards.", "These energies put the crystal 2 meV per atom above its competing phases of other formulas, which is within the functional's error, so it is taken as level with them, which narrows the chemical potentials' range or fixes them.", "At a charge of +1 the defect can capture an electron from the conduction-band bottom, which frees 4.21 eV. The atoms then move, by 8.5 amu^½ Å in mass-weighted distance, and give 2.25 eV to phonons, so the emission peaks at 1.96 eV. Of that relaxation, 0.40 eV is the correction for the cell's size, mostly for the ions' polarisation beyond it. The motion and its forces are only those within the cell. By the forces that set off that motion, the phonons' mean energy is 81 meV. That makes the band 1.00 eV wide at half its height in the cold, and 1.05 eV at 300 K. The classical barrier to capture and the Huang–Rhys factor are too sensitive to the small forces that were left on the initial structure to be given. Any error in HSE06's gap passes into these energies. Stiff modes rule the phonons' mean energy, and far softer ones the atoms' motion, so a Huang–Rhys factor made from that energy couldn't be trusted. The electron is taken from its band's edge, though by this method it first traps itself in this crystal, by 1.07 eV, which would lower the zero-phonon line by as much. In our tests in GaN, this method's emission peaks were 0.15 to 0.9 eV too low.", "It didn't settle on every site, so a lower one may have been missed. No run was made at a negative charge, since the search stops where PBEsol shows no level of the defect's own for more electrons, so such a state isn't ruled out.", "O₂ is taken as no richer than at 1000 K and 1 bar, and all else is at 0 K. With the Fermi level less than 1.37 eV above the valence-band top its energy is below zero, so it would form until it had pushed the Fermi level back.", "The charge +1 is stable by only 0.02 eV, which is within this method's error, so it may not be stable at all. At a charge of +2 the vacancy has moved from the site that is named to a neighbouring one, which may be of another kind. Only the nearest neighbours are listed, so longer bonds may be left out. HSE06 often makes so wide a gap too narrow, by a few tenths of an eV or, in the widest, by over 2 eV, so levels may lie further from one edge or both than is given, and one just inside the true gap may be missed. The edges' error also passes into the formation energies of charged states, and of those with a shallow or localised carrier.", "At +2 the search also started with the cation that has lost its O bonded to another anion nearby. Where that left a charge with several likely forms, r²SCAN relaxed each, and chose among them. A lower form that none of the starts leads to isn't ruled out."]}, "run_times": {"this_property": ["Our DFT code, r²SCAN single point (34 atoms, 16 k-points): 9 s on 4 vCPUs (AMD EPYC).", "Our DFT code, HSE06 single point (34 atoms, 16 k-points): 2.1 min on 16 vCPUs (Intel Xeon).", "Our DFT code, r²SCAN single point with band energies (34 atoms, 50 k-points, bands at 4 k-points): 22 s on 16 vCPUs (Intel Xeon).", "Our DFT code, r²SCAN DFPT Γ-point phonons, permittivity and Born charges with their ground state (34 atoms, 16 k-points, further k-points of its own for the field's response): 83 s on 16 vCPUs (AMD EPYC).", "pydefect, finite-size charge corrections, 15 runs: 2 to 7 s each on 4 vCPUs, summing to 54 s.", "Its runs, timed or not, include those on the perfect crystal, and any on an element, but not those behind its hull of competing phases."]}}